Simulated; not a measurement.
{"property": "capture of carriers at a defect's level", "host": "Hf₀.₅Zr₀.₅O₂ in hafnia's polar orthorhombic form, with Hf and Zr in alternate (001) planes", "formula": "HfZrO4", "space_group": "Pc", "defect": "Al on a site of Zr next to Sc on a site of Hf", "symbol": "Al_Zr–Sc_Hf", "level": "(0/-1)", "series": ["Capture at the levels of Al_Zr–Sc_Hf in Hf₀.₅Zr₀.₅O₂ in hafnia's polar orthorhombic form, with Hf and Zr in alternate (001) planes", "Capture at the (0/-1) level of Al_Zr in Hf₀.₅Zr₀.₅O₂ in hafnia's polar orthorhombic form, with Hf and Zr in alternate (001) planes, alone and with a neighbouring defect", "Capture at the (0/-1) level of Sc_Hf in Hf₀.₅Zr₀.₅O₂ in hafnia's polar orthorhombic form, with Hf and Zr in alternate (001) planes, alone and with a neighbouring defect"], "method": "Every value is calculated by DFT, and not measured, in our plane-wave PAW DFT code. Each is under its method's name: the screened hybrid HSE06; DD-r²SCAN, which is r²SCAN with a share of 1/ε∞ = 0.205 of unscreened exact exchange; the middle-range hybrid HISS; or plain r²SCAN, whose gap is too narrow. The cell has 144 sites, on r²SCAN's lattice, with one mean-value k-point and smooth cutoffs centred on 510 eV (HSE06 and HISS) and 540 eV (DD-r²SCAN and r²SCAN). Each charge's start came from a search of many sites, shapes and spins in r²SCAN and HSE06, on an earlier build. HSE06 relaxed those starts. To find two states that a downhill path joins, one charge's structure is then given the other charge and relaxed. Each method relaxed both states at those spins, and followed each along the line through the minima, with closed shells kept unpolarised. Lower electronic states were searched for at both minima's structures, and not at the other points. The points take a looser SCF tolerance than the default, which moved a test's energy by under 0.2 meV. Where the carrier leaves its orbital on the defect, the difference of the two curves is extended as a straight line. Levels have Kumagai and Oba's correction (Phys. Rev. B 89, 195205), and count from that method's own band edges. The ions beyond the cell are added, as a second vibration that a point charge displaces, to the relaxation energies, Huang–Rhys factors, light, barriers and cross-sections. Cross-sections follow Alkauskas, Yan and Van de Walle (Phys. Rev. B 90, 075202), on each method's anharmonic curves. All take HSE06's electron–phonon coupling with the bands within 26 meV of the edge, uncorrected for the cell's charge, and a point charge's Sommerfeld factor at HSE06's harmonic mean mass. That analysis is by our own code. There is no spin–orbit coupling, dispersion term, vibrational entropy or narrowing of the gap by vibrations.", "lab_check": {"result": "This kind missed most of the marks that were set before it was compared with measurements. Only its levels passed. The figures are HSE06's, mostly for Si, Ge and GaN, and no gate oxide or silicon nitride was checked.", "levels": "Passed in HSE06 and DD-r²SCAN, and missed in the other two. 55 of 57 were found, and missed by 0.13 eV on average (10% of the gap), and by up to 0.67. DD-r²SCAN's missed by 0.13, HISS's by 0.18 and r²SCAN's by 0.28. Differences within a host missed by 0.14 eV, which is 90% of their mean size, though those over 0.2 eV had the right sign in 93% of pairs. The only three in oxides (Ga₂O₃ and ZnO) were all about 0.4 eV too shallow (34 to 71% of their depth). HSE06's gaps of GaN and AlN are 8% too narrow, and the other hybrids' 5 to 16% too wide. Oxides' gaps may be further off.", "relaxation_energies": "Missed. 20 were too large by 0.17 eV on average (53% of the measured mean), as an offset and not a factor, and the other hybrids' were larger still. In GaN about 0.07 eV of that comes from how the measured ones are defined. Changes within a host were good to 28%, and those over 0.1 eV had the right sign in 96% of pairs. Ten phonon energies were 37% too low, largely as they leave out the ions beyond the cell.", "light": "Missed. All 16 energies were too low, by 0.45 eV on average (17%; DD-r²SCAN's missed by 12% and HISS's by 11%) and by up to 1.3 in ZnO, though changes over 0.2 eV within a host all had the right sign. Ten widths in GaN were within 11% on average, but their order was unreliable.", "cross_sections": "Missed badly. 30 of 44 got a value. The 16 that release under three times their relaxation energy were off by a median factor of 10, and by up to 10⁵. The other 14 were off by a median factor of about 6,000, and by up to 10¹⁰ or more, nearly all too low, as were all 7 at attractive centres.", "barriers": "Missed. The cross-sections' own had a value for only 11, which missed by 0.02 eV on average, or as much as their size. Of the 16 classical barriers on the curves, 8 were under 0.1 eV, and the rest were 0.12 to 2.3 eV. So a high barrier or a small cross-section here doesn't show that the real capture is slow."}, "known_error": "A random sample, of 69 levels of 25 defects, was repeated in HSE06 in a cell about twice as large, at one k-point. In gaps over 2 eV the levels moved by 0.3% of the gap on average, the relaxation energies by 1.5% of their mean and the barriers by 5% of theirs. In narrower gaps those were 1.3%, 7% and 27%, the last mostly in a few cases. Cross-sections typically moved under twofold, but at worst by over 10⁵ (in Ge). By the later, fuller set of those repeats, about one in nine distances between the minima, and one in seven Huang–Rhys factors, moved by 10% or more. Searching 26 crossings in all coordinates changed their barriers by about 20% of their mean, and lowered 5 by over 0.1 eV. In a small cell, VASP's HSE06 repeated 172 sums of the two relaxation energies to 0.3% of their mean in the wider gaps, and to 0.5% in the narrower. In one more it ended in another electronic state, and was 55% higher. A barrier that rests on an extended curve is rough. Searching 61 defects again, with three times the random moves, found a lower state at 7 of their 183 stable charges (4%).", "definitions": "Q is the mass-weighted distance along the straight line from the higher charge's minimum (x = 0) to the lower's (x = 1). A charge's relaxation energy is its energy at the other's structure above its own minimum. Its phonon energy is from the cell's curvature along Q about that minimum, and its Huang–Rhys factor counts the phonons in its relaxation. A barrier on the curves is the least classical energy at which the two states meet, with the carrier at its band's edge. Tunnelling or a crossing off the line can make a real activation energy far lower, and a repulsive centre's field adds to it. Marcus's is (released − λ)²/4λ, for the mean relaxation energy λ, where the two are within twofold. A capture is inverted if it releases more than the final charge's relaxation energy. Light's energies are vertical ones, between the level and that band's edge. They're given where they lie in the gap and both charges keep the carrier on the defect, and don't show that it glows. A width is at half height, for a Gaussian. It takes one vibration along the line for all those in the cell, and so is narrower than they would give wherever soft and stiff ones both take part. A cross-section is for direct capture by many phonons alone, into one final structure, and is the coefficient over √(3kT/m), with the density-of-states mass. It leaves out capture through excited or hydrogen-like states, other vibrations, Auger capture and light, so a real one can be far larger. The carrier is taken to be in its band, though many oxides trap holes by themselves. A host's atom between the sites, with an empty site beside it, has sometimes just swung aside by about 1 Å, with its bonds whole. A small v is a vacancy.", "notes_with_values_in_HSE06_unless_they_name_another_method": ["In this host HSE06 traps a hole with no defect, about 0.35 eV from its band's edge. So a defect binds one only by as much as its level is deeper than that.", "Some of these results are doubtful; see the notes after them."], "band_gap_eV": {"HSE06": 5.62, "DD-r²SCAN": 6.33, "HISS": 6.49, "r²SCAN": 4.47}, "level_above_valence_band_eV": {"HSE06": 1.72, "DD-r²SCAN": 1.81, "HISS": 2.21, "r²SCAN": 0.66}, "distance_between_the_minima_u½Å": {"HSE06": 5.07, "DD-r²SCAN": 5.04, "HISS": 5.21, "r²SCAN": 4.84}, "longest_move_of_an_atom_Å": {"HSE06": 0.87, "DD-r²SCAN": 0.86, "HISS": 0.9, "r²SCAN": 0.82}, "part_of_each_relaxation_energy_from_ions_beyond_the_cell_eV": 0.29, "states": [{"charge": 0, "net_spin_μB": 0, "structure_in_HSE06": "One O lies between the sites, with 1 O at 1.47 Å, 1 Al at 1.85 Å and 1 Sc at 2.37 Å. One Al lies 0.47 Å from a 7-fold site of Zr, with 6 O at 1.83 to 2.24 Å. One Sc lies on a 7-fold site of Hf, with 7 O at 2.04 to 2.37 Å. A 3-fold site of O is empty, 1.03 Å from the O, 2.45 Å from the Al and 2.20 Å from the Sc.", "relaxation_is_a_rough_one_from_an_extended_curve_in": "HSE06", "relaxation_energy_eV": {"HSE06": 2.89, "DD-r²SCAN": 2.89, "HISS": 3.69, "r²SCAN": 1.51}, "phonon_energy_meV": {"HSE06": 72, "DD-r²SCAN": 72, "HISS": 79, "r²SCAN": 65}, "Huang_Rhys_factor": {"HSE06": 40.0, "DD-r²SCAN": 40.0, "HISS": 47.0, "r²SCAN": 22.0}}, {"charge": -1, "net_spin_μB": 1, "structure_in_HSE06": "One Al lies 0.36 Å from a 7-fold site of Zr, with 6 O at 1.91 to 2.00 Å. One Sc lies on a 7-fold site of Hf, with 7 O at 2.03 to 2.41 Å. Those two atoms are 3.98 Å apart.", "relaxation_is_a_rough_one_from_an_extended_curve_in": "HSE06 and HISS", "relaxation_energy_eV": {"HSE06": 4.27, "DD-r²SCAN": 4.29, "HISS": 4.89, "r²SCAN": 3.82}, "phonon_energy_meV": {"HSE06": 31, "DD-r²SCAN": 33, "HISS": 35, "r²SCAN": 31}, "Huang_Rhys_factor": {"HSE06": 130.0, "DD-r²SCAN": 120.0, "HISS": 130.0, "r²SCAN": 120.0}}], "electron_capture": {"reaction": "Al_Zr–Sc_Hf(0) + e⁻ → Al_Zr–Sc_Hf(-1)", "centre": "neutral", "energy_released_eV": {"HSE06": 3.9, "DD-r²SCAN": 4.52, "HISS": 4.29, "r²SCAN": 3.81}, "barrier_rests_on_an_extended_curve_in": "HSE06, DD-r²SCAN, HISS and r²SCAN", "barrier_on_the_curves_eV": {"HSE06": 0.01, "DD-r²SCAN": 0.0, "HISS": 0.03, "r²SCAN": 0.0}, "Marcus's_barrier_eV": {"HSE06": 0.01, "DD-r²SCAN": 0.06, "HISS": 0.0}, "emitted_light_eV": {"DD-r²SCAN": 0.23}, "no_cross_section": "No usable electron–phonon coupling was obtained."}, "hole_capture": {"reaction": "Al_Zr–Sc_Hf(-1) + h⁺ → Al_Zr–Sc_Hf(0)", "centre": "attractive", "energy_released_eV": {"HSE06": 1.72, "DD-r²SCAN": 1.81, "HISS": 2.21, "r²SCAN": 0.66}, "Marcus's_barrier_eV": {"HSE06": 0.24, "DD-r²SCAN": 0.22, "HISS": 0.25}, "absorbed_light_that_frees_the_carrier_eV": {"DD-r²SCAN": 6.1}, "no_cross_section": "No usable electron–phonon coupling was obtained."}, "agreement_between_methods": {"the_level_lies": {"in the gap's lower half": "HSE06, DD-r²SCAN, HISS and r²SCAN"}, "the_lower_barrier_on_the_curves_is": {"the electron's": "HSE06, DD-r²SCAN, HISS and r²SCAN"}, "the_electron's_capture_is": {"not inverted": "HSE06, HISS and r²SCAN", "inverted": "DD-r²SCAN"}, "the_hole's_capture_is": {"not inverted": "HSE06, DD-r²SCAN, HISS and r²SCAN"}, "range_of_λ_among_the_hybrids_as_percent_of_its_mean": 19}, "atoms_in_HSE06": {"orbital_that_takes_the_carrier": "By Löwdin's projections at x = 0.5 and one k-point, which can make like atoms differ, it has 49% on O1 (mostly p) and 34% on O2 (mostly p), and 2% on the half of the atoms that is furthest from the defect.", "bonds_and_near_distances_that_change_most_Å_from_0_to_-1": ["O2–O1 1.465 → 2.501", "Zr1–O1 3.317 → 2.408", "O2–Al1 2.242 → 1.980", "Zr2–O2 2.168 → 2.033", "O3–Al1 1.828 → 1.954", "O14–Hf1 2.263 → 2.389"], "columns": "atom | place at x = 0, in Å from the defect's middle | move to x = 1, in Å | moments at x = 0 and 1, in μB | Bader charges likewise", "nearest_atoms": ["O1 | -0.28 0.11 0.17 | 0.86 -0.11 0.13 | 0.00 0.80 | -0.80 -0.92", "Al1 | -0.40 1.58 1.29 | -0.06 -0.19 -0.10 | 0.00 0.01 | 2.58 2.59", "Sc1 | 0.04 -1.34 -1.67 | 0.07 0.00 0.02 | 0.00 0.00 | 2.19 2.19", "O2 | -1.74 0.20 0.15 | -0.16 0.15 0.16 | 0.00 0.07 | -0.81 -1.41", "O3 | 1.05 2.35 2.11 | -0.02 -0.04 -0.04 | 0.00 0.00 | -1.50 -1.47", "O4 | -1.51 2.72 2.26 | 0.00 -0.06 -0.03 | 0.00 0.00 | -1.48 -1.46", "O5 | -0.79 0.41 2.76 | 0.01 -0.06 0.00 | 0.00 0.01 | -1.47 -1.47", "O6 | -1.19 2.62 -0.22 | 0.06 0.00 -0.02 | 0.00 0.00 | -1.48 -1.47", "O7 | -0.86 0.31 -2.47 | 0.05 0.00 0.07 | 0.00 0.00 | -1.35 -1.37", "O8 | 1.17 -2.73 -2.86 | 0.01 0.00 -0.01 | 0.00 0.00 | -1.39 -1.39", "O9 | -1.28 -2.37 -0.33 | 0.04 0.06 0.00 | 0.00 0.01 | -1.38 -1.39", "O10 | 1.79 -0.28 -2.35 | 0.05 -0.01 -0.02 | 0.00 0.01 | -1.38 -1.37", "O11 | 1.38 -2.47 -0.30 | 0.01 -0.10 -0.01 | 0.00 0.00 | -1.40 -1.39", "O12 | -1.51 -2.39 -2.89 | 0.01 0.01 0.00 | 0.00 0.00 | -1.38 -1.38", "Zr1 | 2.55 -1.39 1.02 | -0.10 0.05 -0.03 | 0.00 0.00 | 2.71 2.72", "O13 | 3.15 0.33 0.18 | 0.04 0.02 0.00 | 0.00 0.06 | -1.37 -1.35", "Hf1 | -2.45 1.38 -1.63 | 0.04 -0.05 0.11 | 0.00 0.00 | 2.78 2.78", "Zr2 | -2.87 -1.47 0.96 | 0.04 0.12 -0.02 | 0.00 0.00 | 2.74 2.73", "O14 | -4.08 2.35 -2.87 | -0.02 0.01 0.01 | 0.00 0.00 | -1.39 -1.39"]}, "curves_in_HSE06": {"columns": "x | Q in u½Å | the cell's energy in eV above its own minimum, of Al_Zr–Sc_Hf(0) | of Al_Zr–Sc_Hf(-1). Brackets mark a point that the curve leaves out, as one charge's electrons are changing their state there or before it, and a dash one that wasn't obtained.", "points": ["-0.32 | -1.61 | 2.663 | –", "-0.25 | -1.28 | 1.452 | –", "-0.18 | -0.91 | 0.637 | –", "-0.12 | -0.60 | 0.242 | (4.183)", "0.00 | 0.00 | 0.000 | (3.724)", "0.12 | 0.63 | 0.177 | 2.769", "0.25 | 1.27 | 0.576 | 1.789", "0.38 | 1.90 | 1.058 | 1.084", "0.50 | 2.54 | 1.536 | 0.621", "0.62 | 3.17 | 1.943 | 0.329", "0.75 | 3.81 | 2.241 | 0.149", "0.88 | 4.44 | 2.427 | 0.041", "1.00 | 5.07 | (2.548) | 0.000", "1.24 | 6.28 | (2.800) | 0.206", "1.39 | 7.08 | (3.144) | 0.626", "1.57 | 7.97 | (3.869) | 1.439", "1.74 | 8.81 | – | 2.681"]}, "host_crystal": {"primitive_cell_Å": ["0.0000 5.0511 0.0000", "-0.0077 0.0000 5.0781", "5.2654 0.0000 -0.0080"], "supercell_matrix": [[-2, 1, -1], [1, -2, -1], [-1, -2, 1]], "nearest_image_Å": 12.5, "means_over_directions_in_r²SCAN": {"optical_permittivity": 4.88, "static_permittivity": 23.6, "mean_longitudinal_optical_phonon_meV": 83}, "masses_of_one_band_and_valley_in_HSE06": {"electron": {"density_of_states": 1.8, "harmonic_mean": 1.8}, "hole": {"density_of_states": 2.5, "harmonic_mean": 1.7}}}, "notes_on_the_results": {"notes_with_values_in_HSE06_unless_they_name_another_method": ["At the other charge's structure Al_Zr–Sc_Hf(0) has a lower electronic state than the one whose values are given: by 1.10 eV in DD-r²SCAN (net spin 0 μB), 1.36 eV in HISS (net spin 2 μB) and 0.52 eV in r²SCAN (net spin 2 μB).", "Al_Zr–Sc_Hf(-1) is never the lowest charge (a negative U), by at least 0.21 eV: 0 and -2 are equal at 1.51 eV from the valence band's edge.", "In HSE06, DD-r²SCAN, HISS and r²SCAN an atom moves by over 0.6 Å, so one straight vibration describes the change only roughly.", "In DD-r²SCAN and r²SCAN the carrier changes its orbital on the defect between the minima. The curves keep to one orbital, so barriers beyond that change are less sure.", "In r²SCAN the relaxation energy of Al_Zr–Sc_Hf(0) is from a calculated point that the curves leave out, where the carrier has partly spread. The extended curve passes above it, at 1.78 eV, since the spreading lowers that point and the extension can overshoot."]}, "run_times": ["HSE06 relaxation and search for lower electronic states in our DFT code, 3 runs (144 atoms): 31 to 60 s each on one H100.", "HSE06 in our DFT code: both charges' relaxations, the points of both curves, and the searches for lower electronic states (144 atoms): 337 s on one H100.", "HSE06 relaxation of the perfect supercell, and band edges in the primitive cell, in our DFT code (144 atoms): 24 s on one H200.", "HSE06 electron–phonon couplings with the band edges in our DFT code (144 atoms): 61 s on one H100.", "DD-r²SCAN in our DFT code: both charges' relaxations, the points of both curves, and the searches for lower electronic states (144 atoms): 355 s on one H100.", "DD-r²SCAN relaxation of the perfect supercell, and band edges in the primitive cell, in our DFT code (144 atoms): 24 s on one H200.", "HISS in our DFT code: both charges' relaxations, the points of both curves, and the searches for lower electronic states (144 atoms): 623 s on one H100.", "HISS relaxation of the perfect supercell, and band edges in the primitive cell, in our DFT code (144 atoms): 34 s on one H200.", "r²SCAN in our DFT code: both charges' relaxations, the points of both curves, and the searches for lower electronic states (144 atoms): 1,113 s on 32 vCPUs (Intel Xeon 6975P-C).", "r²SCAN relaxation of the perfect supercell, and band edges in the primitive cell, in our DFT code (144 atoms): 17 s on 32 vCPUs (AMD EPYC)."]}